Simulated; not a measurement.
{"formula": "MgAu4ZnAl2", "space_group": "R-3m", "property": "Bader charges", "method": {"name": "r²SCAN, with Bader's analysis of the density", "program": "our DFT code", "known_error": "In our tests on over 100 crystals, our DFT code's and VASP's mean charges of an element differed by 0.01 e in the median, and by about 0.3 e at most, in perchlorates, where our DFT code's match a calculation with all the electrons."}, "notes": ["Sites are numbered by element in the order of the structure's list, and are given only where an element's atoms differ by 0.05 e or more.", "A Bader charge is not an oxidation state: in a salt it's usually smaller, and in an alloy it also counts how the atoms share the space.", "Our own script averages the atoms' charges, and gives any maximum of the density on a bond between two like atoms of a non-metal or metalloid to those atoms.", "Electrons between the atoms, as in an electride, count as an atom's unless the density has a maximum there.", "The values leave out spin–orbit coupling."], "values": {"mean_charges_e": {"Mg": 1.65, "Au": -1.43, "Zn": 0.64, "Al": 1.71}, "charges_of_unlike_sites_e": {"Au1": -1.25, "Au2": -1.6}, "mean_basin_volumes_Å3": {"Mg": 5.3, "Au": 24.4, "Zn": 11.3, "Al": 7.9}}, "structure": {"cell": {"a": 4.51, "c": 22.135}, "sites": [["Mg", "3a", 0, 0, 0], ["Au", "6c", 0, 0, 0.1268], ["Au", "6c", 0, 0, 0.3778], ["Zn", "3b", 0, 0, 0.5], ["Al", "6c", 0, 0, 0.2513]], "relaxed_in": "r²SCAN", "starting_structure": "a calculated one from the Alexandria database"}, "ground_state": {"method": "r²SCAN", "program": "our DFT code", "energy_above_hull_meV_per_atom": 60, "magnetic_order": "none"}, "run_times": {"this_property": ["Our DFT code, r²SCAN single point with Bader charges (8 atoms, 864 k-points): 22 s on 4 vCPUs (AMD EPYC)."]}}